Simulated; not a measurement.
{"fragment": "CH2CN", "formula": "C2H2N", "face": "NiAl(100)", "about": "Part of a network of reactions for the thermal atomic layer deposition of NiAl on itself. The slab was cut from the crystal at rev-vdW-DF2's lattice (a = 2.881 Å), and is 8.6 Å thick, with its lowest 57% of atoms held and Al outermost. In rev-vdW-DF2 its surface energy is 26% above that of the lowest face that was tried, (110), at chemical potentials midway between those of the film's equilibria with its two neighbouring solids. In rev-vdW-DF2's tests of this slab with Cl, CO and an adatom, a finer k-mesh than the energies' moved an energy of adsorption by up to 0.02 eV (1.4%), a wider cell (where the site was the same) by 0.007 eV (0.4%), and more held layers by 0.03 eV (1.9%), where the percentages are of those energies' mean size.", "method": "Plane-wave PAW DFT. rev-vdW-DF2 made the structures and vibrations, from starts that learned potentials proposed, and r²SCAN+rVV10, optB88-vdW and RPBE are single points on those structures. optB88-vdW is close kin to rev-vdW-DF2, so their agreement shows little, and RPBE has no dispersion, so it binds large fragments too weakly. A star marks what is adsorbed. Each fragment is alone in its cell on a clean face, where a film that grows is crowded and rough. Energies are electronic, with no zero-point energy unless they say so. The slab is Al48Ni36, with its lowest 48 atoms held, in a cell of 1.00 nm² by 25 Å, with a dipole correction. Its k-mesh is 2×2 shifted for structures and 3×3 shifted for energies, which are extrapolated from a Gaussian smearing of 0.2 eV. Each energy had a search for lower electronic states. rev-vdW-DF2's also tested for a magnet, and the other methods have spin only where it found one. Free molecules and solids were relaxed in rev-vdW-DF2 too, in cells and meshes of their own, and each method has one cutoff for them and the slab. Atoms count as bonded within 1.22 times the sum of their covalent radii plus 0.1 Å, and hollows of different stacking aren't told apart. Wavenumbers are with the slab held still, so by the reduced mass the stretch of a bond to one of its atoms is too low, by up to about half where that atom is much the lighter.", "search": "The learned potential PET-MAD relaxed 112 starts, which were made by docking it at random sites. It then tried 64 changes to the lowest. Another learned potential relaxed 144 more starts. DFT relaxed 2 of the proposed structures.", "known_errors": ["Against 9 binding energies of H, O and small molecules on Ru, Rh and Ir, derived from measurements, the mean absolute error was 0.33 eV (29% of the mean size) in rev-vdW-DF2, 0.49 (43%) in r²SCAN+rVV10, 0.33 (29%) in optB88-vdW and 0.29 (25%) in RPBE. In rev-vdW-DF2, all of them were too strong. RPBE's error is mostly that of NH₃ and two alkanes, which it binds too weakly or not at all. In rev-vdW-DF2, 7 differences between them of over 0.2 eV (0.61 on average) were 25% off, and 100% had the right sign. So rev-vdW-DF2 missed our pass mark (0.2 eV and 25%, with differences under 50% off and 85% right in sign). Trends between faces are barely tested. No measured case had a halogen, a precursor or a large ligand, or was on Mo or a compound.", "A random 75 early fragments were searched again, about three times as hard and from another seed. In rev-vdW-DF2 that found a state over 0.1 eV lower (3% of a mean formation energy) in 6 of them, by at most 0.8 eV. The larger ones among them had had about 50 to 65 starts on PET-MAD, where later ones have 112."], "first_starts_that_became_something_else_on_PET-MAD": {"cyclo[CCH2N]*": 1}, "formation_energy_eV": {"reaction": "2 CH4(g) + NH3(g) → CH2CN* + 4.5 H2(g)", "rev-vdW-DF2": 1.19, "r²SCAN+rVV10": 1.48, "optB88-vdW": 1.01, "RPBE": 2.15, "range": "1.14 eV, 78% of their mean size (0.47 eV without RPBE)", "signs": "agree"}, "in_rev-vdW-DF2": {"bonded": "C to 1 Al; C to 2 Al; N to 2 Al", "bonds_to_the_slab_Å": {"C1–Al(s)": [2.12], "C4–Al(s)": [2.08, 2.45], "N5–Al(s)": [1.9, 1.94]}, "own_bonds_Å": {"C1–H2": 1.1, "C1–H3": 1.1, "C1–C4": 1.43, "C4–N5": 1.36}, "bader_charge_e": -2.33, "bader_charges_e": {"C1": -0.51, "H2": 0.03, "H3": 0.03, "C4": -0.14, "N5": -1.73}, "work_function_eV": {"clean": 4.22, "with_it": 4.2}, "largest_move_of_a_slab_atom_Å": 0.21, "poses_and_their_eV_above_it_on_the_structures_mesh": [["C to 1 Al; C to 2 Al; N to 2 Al", 0.0], ["C to 1 Al; N to 1 Al", 0.63]], "structure_Å": "C1 0.00 0.00 2.05; H2 0.90 0.30 2.60; H3 -0.94 0.39 2.46; C4 -0.03 -1.30 1.48; N5 1.12 -1.97 1.21; Al(s) 0.03 0.69 0.05; Al(s) -1.52 -1.79 0.11; Al(s) 2.44 -1.11 0.08; Al(s) 0.93 -3.41 -0.02"}, "run_times": ["a search for a fragment's poses with the learned potential PET-MAD (89 atoms): 408 s on 16 vCPUs (AMD EPYC).", "relaxations with a learned potential, and not DFT (89 atoms): 16 s on one shared H100.", "rev-vdW-DF2 relaxation of a slab, 3 runs (84 to 89 atoms): 53 to 82 s each on 16 vCPUs (AMD EPYC, Intel Xeon).", "rev-vdW-DF2 single point on a slab, with a search for lower electronic states, 3 runs (84 to 89 atoms): 25 to 516 s each on 16 vCPUs (AMD EPYC, Intel Xeon).", "r²SCAN+rVV10 single point on a slab, with a search for lower electronic states, 2 runs (84 to 89 atoms): 214 to 267 s each on 16 vCPUs (Intel Xeon).", "optB88-vdW single point on a slab, with a search for lower electronic states, 2 runs (84 to 89 atoms): 37 to 50 s each on 16 vCPUs (AMD EPYC, Intel Xeon).", "RPBE single point on a slab, with a search for lower electronic states, 2 runs (84 to 89 atoms): 53 to 58 s each on 16 vCPUs (AMD EPYC, Intel Xeon).", "rev-vdW-DF2 force constants of an adsorbate by finite differences in the DFT code (89 atoms): 421 s on 16 vCPUs (AMD EPYC)."]}